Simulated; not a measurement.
{"formula": "Tl2Ag2PuTe4", "space_group": "C2/m", "property": "relaxed structure and formation energy", "method": {"name": "r²SCAN+rVV10", "program": "dft", "known_error": "On compounds of Pa to Cm in our tests, with or without rVV10, it missed over 50 measured formation enthalpies by 0.07 to 0.08 eV per atom and 147 volumes by 2.2% on average."}, "notes": ["A learned potential took the relaxation's first steps, and DFT finished it. No distortion of lower symmetry was looked for, except any that an order of spins or orbitals brings, so the crystal may be unstable against one.", "The values with spin–orbit coupling rest on a further run, with no atom moved and the spins started along c. All the others leave it out. With Pa to Cm we haven't tested the coupling's effect on the formation energy against measurement, and it can differ much between functionals and between programs.", "The hull is built from a list of measured and predicted phases of these elements, in the same method. Most of those were relaxed by a learned potential and then loosely by DFT, which in a few left the potential's cell as it was.", "In our tests the cohesive energies of 22 transition metals missed by 0.4 eV per atom on average, and a compound carries its elements' errors in proportion.", "In our tests the cohesive energies of Th to Cm missed by up to 1 eV per atom.", "Without spin–orbit coupling, which lowers free atoms of Tl, Pb, Bi and Po, the cohesive energy is too high.", "The density takes Pu's mass number as 244.", "A label such as Te1 counts that element's sites, in the structure's order.", "The formation energy is relative to hcp Tl, fcc Ag, distorted δ-Pu (not its usual form, antiferromagnetic in r²SCAN+rVV10, unlike the real metal) and trigonal Te.", "Our list of phases has no other structure of this formula, so none was compared.", "A partly filled 5f shell has several states in r²SCAN, and a calculation can end in one that is up to 0.1 eV per atom above the lowest, with another gap and another ranking of the magnetic orders.", "The moments on plutonium are the spins alone, without the orbital moment, which opposes the spin and is usually as large or larger. The real moments on plutonium, and their order, may be quite different, or they may vanish. With five 5f electrons plutonium's real moment is about 1 μB at most, and with six it is zero, so a larger spin here doesn't mean a larger real moment.", "Plutonium has no stable isotope, so this crystal is radioactive.", "Its gap is called direct or indirect in the zone of the magnetic cell, which is twice as large as the crystal's primitive cell and folds its bands.", "r²SCAN+rVV10 can choose the wrong magnetic order, or give one to a crystal that really has none."], "caution": "Some of these results are doubtful; see the notes after them.", "values": {"formation_energy_eV_per_atom": -0.572, "energy_above_hull_meV_per_atom": 3, "cohesive_energy_eV_per_atom": 3.32, "band_gap_eV": 0.17, "gap_is_direct": false, "least_direct_gap_eV": 0.34, "density_g_per_cm3": 8.32, "volume_Å3_per_atom": 30.56, "magnetic_order": "antiferromagnetic", "kind_of_order_is_decided_in_this_method": true, "net_moment_μB_per_formula_unit": 0.0, "formation_energy_with_spin_orbit_eV_per_atom": -0.542, "band_gap_with_spin_orbit_eV": 0.12, "dimensions_of_bonding": 3, "is_polar": false, "nearest_neighbours_Å": {"Ag–Te": 2.79, "Pu–Te": 3.08, "Tl–Te": 3.42}, "neighbours": {"Tl": "7 Te (2 at 3.42, 3 at 3.57 and 2 at 3.61 Å) and 1 Ag at 3.75 Å", "Ag": "4 Te (1 at 2.79, 2 at 2.85 and 1 at 2.89 Å), 2 Ag at 2.98 Å, 2 Pu at 3.72 Å and 1 Tl at 3.75 Å [AgTe₄ tetrahedron, angles 102 to 117°]", "Pu": "6 Te at 3.08 Å [PuTe₆ octahedron, angles 85 to 95°]", "Te1": "3 Ag (2 at 2.85 and 1 at 2.89 Å), 1 Pu at 3.08 Å and 3 Tl (2 at 3.42 and 1 at 3.57 Å)", "Te2": "1 Ag at 2.79 Å, 2 Pu at 3.08 Å and 4 Tl (2 at 3.57 and 2 at 3.61 Å)"}, "shortest_distances_of_other_pairs_Å": {"Tl–Tl": 3.92}, "lowest_mixture_of_other_formulas": [{"formula": "TlAgTe", "space_group": "Pnma", "share_of_atoms": 0.667, "formation_energy_eV_per_atom": -0.243, "structure_is_from": "the Materials Project"}, {"formula": "PuTe2", "space_group": "P4/nmm", "share_of_atoms": 0.333, "formation_energy_eV_per_atom": -1.239, "structure_is_from": "the Materials Project"}], "energy_above_that_mixture_meV_per_atom": 3}, "structure": {"cell": {"a": 15.961, "b": 4.425, "c": 8.348, "beta": 111.06}, "sites": [["Tl", "4i", 0.1312, 0, 0.5746], ["Ag", "4i", 0.314, 0, 0.0085], ["Pu", "2a", 0, 0, 0], ["Te", "4i", 0.2021, 0, 0.215], ["Te", "4i", 0.4889, 0, 0.2487]], "relaxed_in": "r²SCAN+rVV10", "before_relaxation": {"source": "a calculated one from the Alexandria database", "space_group": "C2/m", "cell": {"a": 16.047, "b": 4.444, "c": 8.486, "beta": 110.29}, "sites": [["Tl", "4i", 0.1319, 0, 0.5786], ["Ag", "4i", 0.3169, 0, 0.0111], ["Pu", "2a", 0, 0, 0], ["Te", "4i", 0.2007, 0, 0.2112], ["Te", "4i", 0.4911, 0, 0.2464]]}}, "notes_on_the_results": {"notes": ["Through its 7 Te, Tl shares faces with 3 Tl and 1 Pu, edges with 4 Tl, 3 Ag and 1 Pu, and corners with 7 Ag and 6 Pu. Through its 4 Te, Ag shares edges with 3 Tl, 2 Ag and 2 Pu, and corners with 7 Tl, 2 Ag (Ag–Te–Ag 102°) and 1 Pu. Through its 6 Te, Pu shares faces with 2 Tl, edges with 2 Tl, 4 Ag and 2 Pu, and corners with 12 Tl and 2 Ag.", "Spin–orbit coupling changes the gap by at most a third, and on average narrows the direct gaps by under a third of the least one, so the bands are taken not to be inverted by it. Its band edges weren't searched for again with spin–orbit coupling, so its gap with that may be too wide.", "In r²SCAN+rVV10, a gap as narrow as this crystal's is often half the real one, or less."]}, "run_times": {"relaxation_and_ground_state": ["The learned potential PET-OMat, first guess at the structure, which DFT may not use (9 atoms): 9 s on 4 vCPUs (Intel Xeon).", "r²SCAN+rVV10 single point (9 atoms, 36 k-points, spin-polarised): 5.2 min on 4 vCPUs (Intel Xeon).", "r²SCAN+rVV10 single point, 11 runs (spin-polarised, light settings): from 50 s (9 atoms, 192 k-points) to 15 min (18 atoms, 108 k-points) on 16 vCPUs (Intel Xeon), summing to 38 min.", "r²SCAN+rVV10 single point, 3 runs (spin-polarised): from 11 min (36 atoms, 90 k-points, light settings) to 62 min (36 atoms, 40 k-points) on 32 vCPUs (Intel Xeon), summing to 1.7 h.", "r²SCAN+rVV10 relaxation, 4 runs (spin-polarised): from 4.0 min (9 atoms, 384 k-points, 2 steps) to 98 min (36 atoms, 48 k-points, 2 steps) on 16 vCPUs, summing to 1.9 h.", "r²SCAN+rVV10 relaxation, 4 runs (spin-polarised): from 17 min (18 atoms, 80 k-points, 2 steps) to 2.4 h (36 atoms, 40 k-points, 2 steps) on 32 vCPUs (Intel Xeon), summing to 5.5 h.", "r²SCAN+rVV10 relaxation, with its SCF unconverged, 2 runs (spin-polarised): 7.1 min (18 atoms, 36 k-points) and 21 min (36 atoms, 18 k-points) on 16 vCPUs (Intel Xeon).", "r²SCAN+rVV10 single point with band energies, 4 runs (18 atoms, spin-polarised): from 6.0 min (96 k-points, bands at 143 k-points) to 10 min (3×3×3 k-mesh, bands at 13 k-points) on 16 vCPUs (Intel Xeon), summing to 31 min.", "r²SCAN+rVV10+SOC single point with band energies (18 atoms, 3×3×3 k-mesh, bands at 13 k-points): 48 min on 16 vCPUs (Intel Xeon).", "Together these used 300 vCPU-hours."]}}